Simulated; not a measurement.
{"material": "A free film of antipolar orthorhombic (Pbca) ZrO2 with (011) faces, 5 layers of cations thick, at its crystal's own lattice, bare", "series": ["A free film of antipolar orthorhombic (Pbca) ZrO2 with (011) faces, at its crystal's own lattice, bare. What changes is the thickness.", "A free film of ZrO2 with faces that come from the fluorite cube's {110}, 5 layers of cations thick, at its crystal's own lattice, bare. What changes is the phase and its face.", "A free film of a compound in the phase antipolar orthorhombic (Pbca) with (011) faces, 5 layers of cations thick, at its crystal's own lattice, bare. What changes is the compound."], "method": "Plane-wave PAW DFT in VASP 6.6.1, with static nuclei and a 600 eV cutoff, on a neutral periodic film of Zr20O40 with 14 Å of vacuum and a dipole correction. It was cut from the crystal's r²SCAN+rVV10 structure (indexed on a cell of 10.068, 5.263 and 5.085 Å at 90.0°, 90.0° and 90.0°), with a face of 7.318 × 10.068 Å at 90.0°. Energies are on a 1×1 k-mesh that is shifted off Γ. Levels are on a 2×2 one with Γ, which can miss a band's edge, and so are HSE06's energies, as differences from r²SCAN+rVV10's. One-shot HSE06 is HSE06's energy and levels on r²SCAN+rVV10's orbitals, without self-consistency. There is no vibrational energy, substrate or electrode. The learned potential PET-MAD, with an electrostatic term of ours, relaxed 1495 arrangements of a face on 4 cuts of the crystal, with the inside held, and then 64 whole films. It also relaxed 20 starts made from the forms that like films take at another thickness or strain, in a smaller cell or in a like compound. With steps from PET-MAD, r²SCAN+rVV10 relaxed 11 structures, and this is the lowest that keeps the phase. The others ended +0.38, +0.50, +0.92, +1.27, +1.27, +1.27, +1.27, +1.27, +1.56 and +1.65 eV from it. No larger cell was searched, and no other phase unless this film or a like one fell into it. Every atom was free, with no symmetry. The other functionals' values are single points on that structure and on its crystal's. By our own marks, a film keeps its phase if at most a twentieth of its middle layers' bonds break, as few are new, and as vectors they lie within 0.35 Å of the crystal's on average. A bond that moves by over 1.2 Å counts as broken.", "known_errors": ["r²SCAN+rVV10's bare surface energies, as means over Wulff shapes, against 17 measured on oxides, nearly all by calorimetry on powders: 28% off on average (our mark is 25%), and 7 are too large in size; the changes between them are 79% off (mark 50%), and 37 of 49 go the right way. This missed our marks. The measurements disagree too: monoclinic ZrO2 has 3.45 J/m² by its heat of solution (Radha et al., 2009), and 1.93 by that of adsorbing water (Drazin and Castro, 2015).", "r²SCAN+rVV10's shifts of the outer atoms, against 18 from diffraction on TiO2, Al2O3, MgO and ZnO: 64% off on average (our mark is 40%), and 12 are too large in size; 16 of 18 have the right sign. This missed our marks.", "The crystals' ionisation energies in HSE06, one-shot or self-consistent, against 9 from photoemission on oxides and GaN: 7% off on average (our mark is 10%), and 3 are too large in size; the changes between them are 71% off (mark 50%), and 24 of 27 go the right way. This missed our marks.", "A search with twice the effort, from another seed, found a lower form, by over 0.02 J/m², in 0 of 40 bare films that keep their phase. The largest gain was 0.00 J/m², or 0% of their mean surface energy.", "The records give the forms so found, but a film with no such start may have missed as much.", "In PBEsol, Quantum ESPRESSO's energies for each area differ from VASP's by 1.1% on average, in 82 of our bare films.", "On average over the 319 of our bare ZrO2 films that had both, one-shot HSE06 differs from self-consistent HSE06 by 0.2% in the energy for each area, +0.05 eV (+0.6%) in the ionisation energy and +0.12 eV (+2.4%) in the gap."], "doubts": ["It was cut through a plane of cations, which left at least one face grooved or stepped, with its outer plane only partly filled. Its layers here are equal groups of cations in order of their heights as cut, and one may span two planes."], "thickness_at_the_crystal's_density_nm": 0.91, "r²SCAN+rVV10_phase": "Of the 70 bonds that its middle has as cut, it has broken 0, and it has made 0 new. As vectors they lie 0.14 Å from the crystal's. The coordination there is 6.7. So it keeps its phase.", "energies": {"about": "The film's energy over that of its crystal, for the area of its two faces, so it's their mean.", "surface_energy_J_per_m2": {"r²SCAN+rVV10": 1.797, "r²SCAN": 1.538, "PBEsol": 1.447, "LDA": 1.708, "one-shot HSE06": 1.408, "spread_as_percent_of_the_main_value": 22}, "the_compound's_usual_phase": "monoclinic (P2₁/c)", "the_film's_energy_over_that_phase's_crystal_meV_per_cation": {"r²SCAN+rVV10": 847.6, "r²SCAN": 746.9, "PBEsol": 706.6, "LDA": 811.8, "one-shot HSE06": 702.3}, "its_own_crystal's_part_of_that_meV_per_cation": {"r²SCAN+rVV10": 21.0, "r²SCAN": 39.8, "PBEsol": 41.0, "LDA": 26.4, "one-shot HSE06": 54.5}}, "r²SCAN+rVV10_stress": {"about": "The film's stress beyond its crystal's, as the mean of its two faces. It's positive where a face would shrink, and x is along the cell's first axis.", "surface_stress_N_per_m": {"xx": 2.77, "yy": 0.3, "xy": 0.01}}, "levels_eV": {"the_top's_vacuum_over_the_bottom's": {"r²SCAN+rVV10": 0.0, "r²SCAN": 0.0, "PBEsol": 0.0, "LDA": 0.0}, "about_the_edges": "Against the vacuum beside each face. The film's own edges are its last filled and first empty levels, wherever in the film they lie. The crystal's edges are those of the bulk, placed by the mean potential at the middle layers' cations, so they leave out surface states and confinement.", "the_film's_own_edges": {"r²SCAN+rVV10": {"top": {"ionisation_energy": 6.71, "electron_affinity": 2.9}, "bottom": {"ionisation_energy": 6.71, "electron_affinity": 2.9}, "gap": 3.8}, "one-shot HSE06": {"top": {"ionisation_energy": 7.47, "electron_affinity": 2.46}, "bottom": {"ionisation_energy": 7.47, "electron_affinity": 2.46}, "gap": 5.01}}, "the_crystal's_edges": {"r²SCAN+rVV10": {"top": {"ionisation_energy": 7.08, "electron_affinity": 2.78}, "bottom": {"ionisation_energy": 7.08, "electron_affinity": 2.78}, "gap": 4.3}, "one-shot HSE06": {"top": {"ionisation_energy": 7.83, "electron_affinity": 2.32}, "bottom": {"ionisation_energy": 7.83, "electron_affinity": 2.32}, "gap": 5.51}}}, "r²SCAN+rVV10_structure": {"about": "Coordinations are Hoppe's effective ones, with their weighted bond lengths. An anion's charge is Bader's, with its hydrogens'. A face's anions are those down to 1.2 Å under its outer layer of cations.", "space_group_within_0.05_A": "P-1", "its_cut_leaves_two_like_faces": true, "the_crystal": {"coordination": 6.8, "bond_A": 2.151, "bader_charge_e": 2.68, "anions": ["8 O on 3 cations at 2.12 Å, -1.33 e", "8 O on 4 cations at 2.19 Å, -1.35 e"]}, "layers_of_cations_from_the_top": {"coordination": [5.1, 6.3, 6.7, 6.2, 5.1], "bond_A": [2.086, 2.126, 2.143, 2.126, 2.086], "bader_charge_e": [2.62, 2.65, 2.68, 2.65, 2.62]}, "each_face's_anions_and_any_foreign_ones_inside": {"top": ["4 O on 2 cations at 2.00 Å, -1.26 e", "5 O on 3 cations at 2.15 Å, -1.33 e", "2 O on 4 cations at 2.18 Å, -1.35 e"], "bottom": ["4 O on 2 cations at 2.00 Å, -1.26 e", "5 O on 3 cations at 2.15 Å, -1.33 e", "2 O on 4 cations at 2.18 Å, -1.35 e"]}, "cell_A": [[7.318, 0.0, 0.0], [0.0, 10.068, 0.0], [0.0, 0.0, 24.9]], "fractional_positions": {"O": "0.5096 0.3484 0.7185; 0.9997 0.4959 0.6849; 0.8889 0.2174 0.6834; 0.4170 0.5779 0.6774; 0.2538 0.2255 0.6468; 0.7322 0.5242 0.6141; 0.7161 0.0341 0.6103; 0.6101 0.2947 0.6102; 0.2179 0.9965 0.6102; 0.8816 0.7894 0.6078; 0.2337 0.4725 0.6050; 0.2382 0.7220 0.5813; 0.9778 0.2877 0.5726; 0.5999 0.7160 0.5386; 0.4737 0.9757 0.5382; 0.9742 0.0277 0.5376; 0.9622 0.5226 0.5363; 0.3597 0.2136 0.5339; 0.4711 0.4772 0.5331; 0.9746 0.7898 0.5015; 0.7137 0.2114 0.4986; 0.2172 0.5239 0.4669; 0.3286 0.7875 0.4661; 0.7260 0.4786 0.4638; 0.7142 0.9734 0.4624; 0.2146 0.0254 0.4618; 0.0884 0.2851 0.4615; 0.7104 0.7135 0.4275; 0.4500 0.2790 0.4186; 0.4546 0.5285 0.3950; 0.8066 0.2117 0.3923; 0.4706 0.0045 0.3899; 0.0784 0.7063 0.3898; 0.9722 0.9670 0.3897; 0.9560 0.4768 0.3860; 0.4346 0.7756 0.3532; 0.2706 0.4234 0.3227; 0.7995 0.7833 0.3167; 0.6885 0.5050 0.3151; 0.1789 0.6529 0.2815", "Zr": "0.2672 0.4060 0.6832; 0.7358 0.3751 0.6778; 0.9914 0.1230 0.6183; 0.9922 0.6137 0.6125; 0.4547 0.1204 0.6016; 0.4596 0.6075 0.6007; 0.7471 0.8931 0.5472; 0.7383 0.3794 0.5411; 0.1994 0.8941 0.5362; 0.2010 0.3772 0.5298; 0.4873 0.6239 0.4702; 0.4890 0.1070 0.4638; 0.9500 0.6219 0.4589; 0.9411 0.1080 0.4528; 0.2286 0.3936 0.3993; 0.2338 0.8807 0.3984; 0.6960 0.3875 0.3876; 0.6972 0.8781 0.3817; 0.9528 0.6256 0.3222; 0.4212 0.5951 0.3168"}}, "run_times": ["a crystal's r²SCAN+rVV10 relaxation in VASP, with steps from PET-MAD, 10 runs (12 to 24 atoms): 274 to 1,537 s each on 16 vCPUs (AMD EPYC, Intel Xeon).", "a search of the faces with the learned potential PET-MAD, 5 runs (60 atoms): 277 to 762 s each on 16 vCPUs (AMD EPYC, Intel Xeon).", "a film's r²SCAN+rVV10 relaxation in VASP, with steps from PET-MAD, 11 runs (60 atoms): 446 to 2,090 s each on 16 vCPUs (AMD EPYC, Intel Xeon).", "relaxations with the learned potential PET-MAD, 4 runs (60 atoms): 49 to 111 s each on 8 vCPUs (AMD EPYC, Intel Xeon).", "a film's single points in VASP, in r²SCAN+rVV10, r²SCAN, PBEsol and the LDA, with Bader's charges by critic2 (60 atoms): 1,053 s on 16 vCPUs (Intel Xeon).", "a film's one-shot HSE06 single point in VASP, after one in r²SCAN+rVV10 (60 atoms): 1,117 s on 32 vCPUs (AMD EPYC).", "a crystal's single points in VASP, in r²SCAN+rVV10, r²SCAN, PBEsol and the LDA, with Bader's charges by critic2 (24 atoms): 344 s on 8 vCPUs (Intel Xeon).", "a crystal's one-shot HSE06 single point in VASP, after one in r²SCAN+rVV10, 2 runs (24 atoms): 330 to 662 s each on 16 vCPUs (AMD EPYC).", "a crystal's single points in VASP, in r²SCAN+rVV10, r²SCAN, PBEsol and the LDA, with Bader's charges by critic2, 2 runs (12 to 24 atoms): 179 to 523 s each on 16 vCPUs (AMD EPYC).", "a crystal's one-shot HSE06 single point in VASP, after one in r²SCAN+rVV10 (12 atoms): 197 s on 8 vCPUs (AMD EPYC).", "a crystal's r²SCAN+rVV10 relaxation in VASP, with steps from PET-MAD, 2 runs (12 atoms): 330 to 446 s each on 8 vCPUs (Intel Xeon)."]}